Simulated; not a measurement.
{"formula": "CsKAuP", "space_group": "P2_1/m", "property": "refractive index and optical absorption", "method": {"name": "r²SCAN+rVV10 by independent particles, moved to HSE06's gap, without excitons, local fields, phonons or spin–orbit coupling", "program": "dft", "known_error": "In our tests on 54 crystals with direct gaps over 1.2 eV, it missed the refractive index measured below the gap by 3% on average, while Abbe numbers were about a quarter too high, and absorption near the edge was often only half the measured."}, "notes": ["If p, d or f levels of Au form a band edge, spin–orbit coupling mixes them, which can brighten a weak or forbidden transition, though not one that parity forbids, and can shrink the spread between polarisations.", "The onsets share the error of HSE06's gap. In our tests on 150 semiconductors to which it gave 1 to 4 eV, HSE06 missed the measured gap by 0.3 eV on average, and was up to about 1 eV too narrow in ionic ones.", "Coordinates of k are in the reciprocal axes of the conventional cell."], "caution": "Some of these results are doubtful; see the notes after them.", "values": {"refractive_index_at_long_wavelengths": 2.6, "electronic_permittivity": 6.74, "refractive_index_at_589_nm": 3.16, "refractive_index_at_589_nm_by_polarisation": {"at 31° from a": 2.52, "at 50° from c": 3.22, "along b": 3.65}, "birefringence_at_long_wavelengths": 0.496, "birefringence_at_589_nm": 1.128, "abbe_number": null, "onset_of_direct_absorption_at_1_per_μm_eV": 1.68, "onset_above_band_gap_eV": 0.32, "onset_of_direct_absorption_at_10_per_μm_eV": 2.38, "direct_absorption_at_589_nm_per_μm": 2.1, "efficiency_of_an_ideal_solar_cell_0.5_μm_thick_by_direct_absorption_percent": 24.8}, "structure": {"cell": {"a": 6.178, "b": 6.268, "c": 6.696, "beta": 108.69}, "sites": [["Cs", "2e", 0.4474, 0.25, 0.8268], ["K", "2e", 0.8031, 0.25, 0.5079], ["Au", "2a", 0, 0, 0], ["P", "2e", 0.2044, 0.25, 0.2654]], "relaxed_in": "r²SCAN+rVV10", "starting_structure": "a calculated one from the Open Quantum Materials Database"}, "ground_state": {"method": "r²SCAN+rVV10", "program": "dft", "energy_above_hull_meV_per_atom": 14, "magnetic_order": "none"}, "notes_on_the_results": {"notes": ["Every transition is moved up by 0.38 eV, which makes the least direct gap 1.36 eV, as in HSE06. That is also its band gap.", "The transition across r²SCAN+rVV10's least direct gap, at the zone-boundary point k = (0, 0, 0.5), is weak: its Kane energy 2|p|²/m is 0.23 eV, as a mean over polarisations. The first transition at that point whose mean Kane energy is 1 eV or more lies 0.94 eV higher.", "Direct absorption that is under 1 per μm, but can still matter in a thick piece, begins at the least direct gap of 1.36 eV.", "Some polarisation reaches 1 per μm at 1.40 eV, and at 1.94 eV all of them do, a spread of 0.54 eV. The first polarisation lies at 6° from a and the last at 36° from c, 79° apart.", "Up to 8 eV, the mean ε₂, smoothed by 0.1 eV, has peaks of 7.4 at 2.7 eV, 8.7 at 3.8 eV and 5.7 at 5.5 eV.", "Light of 589 nm lies above the direct gap, so the index there is the real part of a complex one, which we haven't tested and which can change fast with the wavelength. The mean index rises by 0.4947 from 656 to 486 nm, for an Abbe number of 4.4, which doesn't count, since the crystal absorbs at or near those wavelengths.", "Sunlight (AM1.5G) offers 34.3 mA/cm² above the band gap of 1.36 eV, of which a film 500 nm thick on a mirror, with no reflection at its front, absorbs 25.5. With only the radiative loss of a perfect absorber with that gap, a film's efficiency would be 24.8%.", "Spin–orbit coupling, which is left out, narrows the least direct gap by 0.07 eV, and may move the onsets by as much.", "The remaining notes are on the crystal's structure and ground state.", "At its size, the gap in r²SCAN+rVV10 is typically 20 to 40% too narrow, by our tests, and can be under half the real one."]}, "run_times": {"this_property": ["HSE06 single point with band energies (8 atoms, 72 k-points, bands at 2 k-points): 27 s on 16 vCPUs (Intel Xeon).", "r²SCAN+rVV10 single point with independent-particle optics (8 atoms, 72 k-points, 36-point k-mesh for the optics, 86 bands, k·p interpolation between the k-points): 30 s on 4 vCPUs (AMD EPYC).", "r²SCAN+rVV10 single point with independent-particle optics (8 atoms, 72 k-points, 1 k-point for the optics, 14 empty bands): 43 s on 4 vCPUs (Intel Xeon).", "Together these used 12 vCPU-minutes."]}}